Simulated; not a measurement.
{"formula": "Ba2In3Ga4Al", "space_group": "P-4m2", "property": "optical response and colour of a metal", "method": {"name": "r²SCAN", "program": "dft", "known_error": "In our tests on 21 metals, its reflectance near 633 nm missed the measured one by 4 percentage points in the median, but by 19 to 28 in copper, TiN and AuAl₂, and in an earlier test by 38 in VN."}, "notes": ["The spectrum is that of independent particles, without local fields or spin–orbit coupling. The free electrons' damping isn't calculated, but taken as 0.1 eV. The transitions between bands are smeared by 0.1 eV, and their lifetimes, which would smooth peaks and dips, are left out.", "A reflectance is a flat surface's at normal incidence, and the colour is that of its mirror reflection in daylight. They and ε are means over polarisations. The film is free-standing and has that mean ε, and the sunlight is AM1.5G. The sphere is far smaller than the wavelength, and a value for a range is a mean over photon energy.", "The lowest plasmon is taken as the first energy at which ε₁ rises through zero with an ε₂ under 2, or under 5 if that zero is sharp. The strongest peak of energy loss can lie far higher. Over 8 eV ε₁ often grazes zero, so the plasmon can be many eV wide, and another zero could have counted. Its energy hasn't been tested against measurement."], "structure": {"cell": {"a": 4.74, "c": 11.305}, "sites": [["Ba", "2g", 0, 0.5, 0.2506], ["In", "1a", 0, 0, 0], ["In", "2g", 0, 0.5, 0.6305], ["Ga", "1c", 0.5, 0.5, 0.5], ["Ga", "1d", 0, 0, 0.5], ["Ga", "2g", 0, 0.5, 0.8719], ["Al", "1b", 0.5, 0.5, 0]], "relaxed_in": "r²SCAN", "starting_structure": "a calculated one from the Alexandria database"}, "values": {"unscreened_plasma_energy_of_free_electrons_eV": 3.93, "least_unscreened_plasma_energy_over_polarisations_eV": 2.41, "polarisation_of_plasmon_and_onset": "across c", "lowest_plasmon_eV": 11.4, "interband_onset_eV": null, "reflectance_percent": {"450 nm": 64, "550 nm": 60, "633 nm": 59, "650 nm": 59}, "permittivity_at_633_nm": {"ε1": -0.08, "ε2": 27}, "interband_ε2": {"0.5 eV": 50, "0.75 eV": 32, "1 eV": 20, "1.25 eV": 24, "1.5 eV": 27, "2 eV": 27, "3 eV": 15, "5 eV": 4.8}, "plasmonic_quality_−ε1/ε2_at_633_nm": 0.0, "colour_CIELAB": {"L*": 82, "a*": 0, "b*": -3, "C*": 3}, "sunlight_absorbed_by_an_opaque_piece_percent": 38, "daylight_through_a_10_nm_film_percent": 16, "width_of_hyperbolic_range_eV": 0.08, "absorption_of_a_small_sphere_in_water_um2_per_um3": {"400 to 700 nm": 12, "700 to 1350 nm": 4.7}, "mean_interband_ε2_from_800_to_2500_nm": 28}, "ground_state": {"method": "r²SCAN", "program": "dft", "energy_above_hull_meV_per_atom": 37, "magnetic_order": "none"}, "notes_on_the_results": {"notes": ["The free electrons' plasma energy is 3.93 eV (4.5 across c and 2.4 along c). The plasmon is given for light polarised across c, where the crystal conducts best. That polarisation's ε₁ first rises through zero at 1.48 eV, but with an ε₂ of 23 that is too damped to count as a plasmon. The lowest zero that is sharp, or has little loss, is the plasmon at 11.40 eV.", "Up to 8 eV, the mean ε₂ of the transitions between bands has a local peak of 29 at 1.7 eV. For light polarised across c, the ε₂ of the transitions between bands is already over 1 at 0.3 eV, the lowest energy that is looked at, so no onset is given. A clear window, in which it stays under 1 just above the plasmon, is looked for only where the plasmon lies under 5 eV.", "At 633 nm, by axis, ε is −0.90 + 26i across c and 1.6 + 30i along c.", "The absorption of a small sphere of it in water has no strong, clear peak between 0.5 and 5 eV, but rises to 99 μm² per μm³ by 5 eV. The sphere's plasmon needs ε₁ near −3.5 and a small ε₂.", "From 0.85 eV to 0.93 eV the crystal is hyperbolic: ε₁ is negative for one polarisation and positive for another, and in both larger in size than ε₂. The loss matters least at 0.86 eV, where ε is −35 + 34i across c and 15 + 14i along c. Its lower end is set by the positive ε₁, and just beyond it ε is 13 + 14i along c. Its upper end is set by the negative ε₁, and just beyond it ε is −27 + 28i across c."]}, "run_times": {"this_property": ["r²SCAN single point with independent-particle optics (10 atoms, 256 k-points, 128-point k-mesh for the optics, 139 bands, k·p interpolation between the k-points): 1.9 min on 4 vCPUs (AMD EPYC)."]}}